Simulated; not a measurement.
{"formula": "La2Rh4ZnSn3", "space_group": "P-4m2", "property": "Bader charges", "method": {"name": "r²SCAN, with Bader's analysis of the density", "program": "our DFT code", "known_error": "In our tests on over 100 crystals, our DFT code's and VASP's mean charges of an element differed by 0.01 e in the median, and by about 0.3 e at most, in perchlorates, where our DFT code's match a calculation with all the electrons."}, "notes": ["Sites are numbered by element in the order of the structure's list, and are given only where an element's atoms differ by 0.05 e or more.", "A Bader charge is not an oxidation state: in a salt it's usually smaller, and in an alloy it also counts how the atoms share the space.", "Our own script averages the atoms' charges, and gives any maximum of the density on a bond between two like atoms of a non-metal or metalloid to those atoms.", "Electrons between the atoms, as in an electride, count as an atom's unless the density has a maximum there.", "The values leave out spin–orbit coupling."], "structure": {"cell": {"a": 4.439, "c": 10.72}, "sites": [["La", "2g", 0, 0.5, 0.2539], ["Rh", "1a", 0, 0, 0], ["Rh", "1b", 0.5, 0.5, 0], ["Rh", "2g", 0, 0.5, 0.6275], ["Zn", "1c", 0.5, 0.5, 0.5], ["Sn", "1d", 0, 0, 0.5], ["Sn", "2g", 0, 0.5, 0.87]], "relaxed_in": "r²SCAN", "starting_structure": "a calculated one from the Alexandria database"}, "values": {"mean_charges_e": {"La": 1.61, "Rh": -0.98, "Zn": 0.17, "Sn": 0.18}, "charges_of_unlike_sites_e": {"Rh1": -0.8, "Rh2": -0.81, "Rh3": -1.16}, "mean_basin_volumes_Å3": {"La": 22.4, "Rh": 22.3, "Zn": 15.2, "Sn": 20.7}}, "ground_state": {"method": "r²SCAN", "program": "our DFT code", "energy_above_hull_meV_per_atom": 27, "magnetic_order": "none"}, "run_times": {"this_property": ["Our DFT code, r²SCAN single point with Bader charges (10 atoms, 432 k-points): 51 s on 4 vCPUs (AMD EPYC)."]}}